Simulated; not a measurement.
{"formula": "CaRh2Al3", "space_group": "Cmcm", "property": "orbital make-up of the electronic states", "method": {"name": "r²SCAN, with Löwdin's projections of the states", "program": "our DFT code", "known_error": "In our tests on 61 crystals, our DFT code and VASP agreed within 0.05 eV on a centre and 1 point on a share nine times in ten, but another choice of orbitals often changes a share by 10 to 60% of itself, and typically moves a centre by 0.1 eV, or by 0.3 for an early metal's d and 0.7 for a metal's p."}, "notes": ["Our DFT code projects the states on free atoms' orbitals, made orthogonal by Löwdin's method, and our own script averages over energy, so counts and shares are approximate.", "A shell's centre is the mean energy of the middle 80% of its filled states, over all its element's atoms, and its marks are the means around their 10% and 90% points. Its count includes its share of the bonds, so a formally empty shell has one too.", "Energies are from the Fermi level, and states are counted down to −12 eV, or −17 for Al 3p. A shell may have gaps between its marks, so its centre is a mean and needn't be a level. Weight in a distant band can pull a mark far out, and the centre too.", "Densities of states are of both spins, and are converged to about 5%, except beside narrow peaks and in dips. Those at the Fermi level are averaged over about 0.1 eV, so beside a steep edge they take in its tail.", "The rest of the states lies in shells that aren't named, such as most elements' outer s, or in no orbital, as between the atoms. Most metals' empty p shells aren't projected on, so their neighbours' counts and shares take in part of that weight.", "The empty d shell of Ca is projected on for the shares, and not for the counts.", "The d shell of Ca is wide enough to take in part of the neighbours' states, so its weight at the Fermi level can be too high."], "structure": {"cell": {"a": 9.858, "b": 7.878, "c": 5.587}, "sites": [["Ca", "4c", 0, 0.1474, 0.25], ["Rh", "8e", 0.2934, 0, 0], ["Al", "4c", 0, 0.5435, 0.25], ["Al", "8g", 0.1954, 0.7747, 0.25]], "relaxed_in": "r²SCAN", "starting_structure": "a calculated one from the Alexandria database"}, "values": {"filled_shells": {"Rh 4d": {"electrons_per_atom": 8.6, "centre_eV": -2.88, "lower_mark_eV": -4.8, "upper_mark_eV": -1.3}, "Al 3p": {"electrons_per_atom": 2.2, "centre_eV": -3.17, "lower_mark_eV": -6.5, "upper_mark_eV": -0.6}}, "states_at_the_fermi_level_per_eV_per_atom": 0.38, "mean_states_per_eV_per_atom_in_ranges_from_the_fermi_level": {"−1.5 to 0 eV": 0.52, "−0.3 to 0 eV": 0.4, "0 to 0.3 eV": 0.38, "0 to 1.5 eV": 0.38}, "shares_at_the_fermi_level_percent": {"Al 3p": 41, "Rh 4d": 28, "Ca 3d": 18, "the rest": 13}, "states_at_the_fermi_level_per_eV_per_atom_of_its_element": {"Ca 3d": 0.41, "Rh 4d": 0.33, "Al 3p": 0.32}}, "ground_state": {"method": "r²SCAN", "program": "our DFT code", "energy_above_hull_meV_per_atom": 58, "magnetic_order": "none"}, "notes_on_the_results": {"notes": ["Within 1.5 eV of the Fermi level the density of states, per eV and atom and averaged over about 0.1 eV, is highest (0.93) at −1.45 eV. Within 1.5 eV of the Fermi level it is lowest (0.27) at +1.00 eV."]}, "run_times": {"this_property": ["Our DFT code, r²SCAN single point with density of states, 2 runs (12 atoms, 252 k-points, 1,452-point k-mesh for the density of states): 22 to 23 s each on 16 vCPUs (AMD EPYC).", "Of these, the runs added for the analysis of the shells (methods run: r²SCAN) used 6.1 vCPU-minutes.", "Of these, the runs added for the analysis of the Fermi level (methods run: r²SCAN) used 5.9 vCPU-minutes.", "A calculation may also rest on runs that weren't added for it."]}}